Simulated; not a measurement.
{"material": "amorphous Ga₀.₈Nb₀.₂O₁.₇ on GaN", "family": "amorphous insulators on GaN and silicon carbide", "design": {"channel": "GaN", "host": "Ga", "guest": "Nb", "share": 0.2, "nitrogen": 0}, "what": "one cell of amorphous Ga₀.₈Nb₀.₂O₁.₇", "formula": "Ga35Nb9O75", "method": "Quenched from the melt with the learned potential PET-MAD, which also gave the vibrations, and relaxed with its cell in r²SCAN (our DFT code). The gap with vibrations is from one snapshot, so its difference from the gap at rest is noisy. A gap is at Γ. It passes over one filled level for every 20 anions, and up to as many empty ones that are spread over fewer than ten atoms. The optical permittivity is from r²SCAN in VASP.", "check_against_measurements": {"summary": "Barriers for holes were compared with 18 photoemission values from three groups, mostly of simple oxides on GaN. A change of insulator within one group's values was 0.63 eV off, against 1.03 eV for predicting no change, but among the metal oxides alone it was hardly better than predicting no change. Barriers for electrons failed the same check (1.6 eV off, no better than no change), and oxynitrides, the interface's own dipole and the other properties are unchecked.", "properties": {"barrier for holes": {"bar": "missed, with an error in a change of 0.63 eV, where 0.5 was allowed and predicting no change gives 1.03", "least_change_taken_as_resolved": "0.65 eV"}}, "failed": {"barrier for electrons": "an error in a change of 1.63 eV, against a bar of 0.50 and 1.60 for predicting no change"}}, "known_limit": "Against 12 measured cases on GaN and SiC, ten of this method's conduction edges were within about 0.8 eV, as often high as low. MgO's was about 3 eV too low, and that of an oxide of Al and Ti 1.5 eV too high. So a change in the barrier for electrons between insulators was no better than predicting none.", "caveats": ["By our own rule, a cell is partly crystallised if its cations' strongest Bragg peak is over half a perfect crystal's. Glassy ones have 0.15 to 0.4 of it, and some lie between.", "The hybrid's gaps of these glasses can miss those of real films by about 2 eV either way. Silica's is 9.9 eV against a measured 8.9 (Afanas'ev and Stesmans, 2000), and MgO's barriers on GaN are 2.3 eV for holes and 0.1 for electrons, against a measured 1.2 and 2.8 (Supardan and colleagues, 2019)."], "quench_ps": 14.4, "partly_crystallised": false, "density_g_cm3": 4.563, "optical_permittivity_zz": 3.404, "gap_ev": {"r2scan": 3.353, "hse06": 4.489, "dielectric_dependent_pbe0": 5.672, "dielectric_dependent_pbe0_with_vibrations": 5.417}, "cations": {"Ga": {"anions_around": 4.4, "median_bond_angstrom": 1.868}, "Nb": {"anions_around": 5.222, "median_bond_angstrom": 1.911}}, "largest_force_left_ev_angstrom": 0.024, "structure_from_learned_potential": {"lattice_angstrom": [[11.783, 0.0, 0.0], [0.0, 11.783, 0.0], [0.0, 0.0, 11.783]], "sites_fractional": [["O", 0.3653, 0.6119, 0.6676], ["O", 0.0947, 0.5231, 0.2958], ["O", 0.3756, 0.7752, 0.5046], ["O", 0.0971, 0.2232, 0.8551], ["O", 0.1255, 0.316, 0.3591], ["O", 0.5647, 0.4135, 0.1843], ["O", 0.5502, 0.8727, 0.6095], ["Nb", 0.9753, 0.1052, 0.5639], ["O", 0.3741, 0.2181, 0.8137], ["O", 0.6597, 0.8875, 0.0595], ["O", 0.8173, 0.0545, 0.8853], ["O", 0.7411, 0.2637, 0.168], ["O", 0.4229, 0.8061, 0.78], ["O", 0.9627, 0.4592, 0.5118], ["Ga", 0.2267, 0.8053, 0.5193], ["O", 0.5324, 0.4321, 0.7793], ["Ga", 0.4017, 0.7189, 0.9121], ["Ga", 0.2502, 0.061, 0.5486], ["O", 0.1248, 0.1361, 0.6071], ["Nb", 0.0182, 0.9214, 0.3719], ["O", 0.1009, 0.4232, 0.0438], ["Ga", 0.0339, 0.3494, 0.9281], ["Nb", 0.5848, 0.2613, 0.1224], ["Ga", 0.4516, 0.1122, 0.72], ["Ga", 0.354, 0.8263, 0.1812], ["O", 0.3389, 0.1784, 0.4924], ["Ga", 0.8743, 0.2098, 0.1133], ["O", 0.008, 0.2538, 0.1852], ["O", 0.2476, 0.7494, 0.8887], ["Ga", 0.9675, 0.9389, 0.0982], ["Ga", 0.2637, 0.4878, 0.0501], ["Ga", 0.1293, 0.7226, 0.9868], ["O", 0.0548, 0.7747, 0.3184], ["O", 0.9309, 0.4411, 0.8417], ["Nb", 0.7244, 0.1051, 0.4105], ["O", 0.6889, 0.4673, 0.9557], ["Ga", 0.1468, 0.6656, 0.2515], ["O", 0.2479, 0.004, 0.8763], ["O", 0.4953, 0.8064, 0.2609], ["O", 0.3053, 0.9657, 0.1377], ["Ga", 0.4103, 0.4463, 0.2408], ["O", 0.1597, 0.663, 0.521], ["Ga", 0.7846, 0.723, 0.717], ["O", 0.1083, 0.8591, 0.0563], ["O", 0.7785, 0.6428, 0.8576], ["Ga", 0.5641, 0.5291, 0.0638], ["O", 0.7141, 0.4863, 0.4122], ["O", 0.639, 0.1248, 0.0273], ["O", 0.0176, 0.9583, 0.7944], ["Ga", 0.7038, 0.0131, 0.1275], ["Ga", 0.2716, 0.2633, 0.3779], ["O", 0.8554, 0.0537, 0.1251], ["Ga", 0.2853, 0.8878, 0.7769], ["Ga", 0.6645, 0.9552, 0.673], ["O", 0.6171, 0.217, 0.4127], ["O", 0.2389, 0.1507, 0.2735], ["O", 0.6737, 0.0371, 0.2772], ["O", 0.5099, 0.309, 0.9928], ["Ga", 0.6772, 0.1242, 0.8772], ["O", 0.5097, 0.6073, 0.9251], ["O", 0.1237, 0.5476, 0.7534], ["Ga", 0.6101, 0.3389, 0.6803], ["Ga", 0.4842, 0.2653, 0.4829], ["O", 0.615, 0.6638, 0.7146], ["O", 0.0462, 0.092, 0.4083], ["O", 0.4766, 0.1714, 0.1941], ["O", 0.1867, 0.6298, 0.0997], ["Ga", 0.5754, 0.782, 0.1237], ["Ga", 0.564, 0.5159, 0.4468], ["O", 0.6989, 0.2651, 0.8117], ["O", 0.2866, 0.7338, 0.288], ["O", 0.8827, 0.8061, 0.0911], ["O", 0.2671, 0.3945, 0.1832], ["O", 0.0564, 0.9925, 0.2231], ["Nb", 0.964, 0.0904, 0.8534], ["O", 0.92, 0.1576, 0.7044], ["Ga", 0.9832, 0.5897, 0.8082], ["O", 0.4053, 0.3359, 0.3583], ["Ga", 0.1897, 0.9899, 0.024], ["O", 0.9816, 0.9396, 0.5594], ["O", 0.4503, 0.5562, 0.3461], ["Nb", 0.2206, 0.5657, 0.6316], ["O", 0.4313, 0.7838, 0.0511], ["O", 0.531, 0.4041, 0.5465], ["O", 0.8951, 0.2662, 0.965], ["Nb", 0.8099, 0.4964, 0.5351], ["O", 0.2457, 0.1517, 0.0377], ["Ga", 0.02, 0.8478, 0.6864], ["O", 0.7462, 0.4179, 0.6574], ["O", 0.4096, 0.5395, 0.1087], ["Ga", 0.1071, 0.3876, 0.2004], ["O", 0.6609, 0.6526, 0.0999], ["Ga", 0.0821, 0.145, 0.2683], ["O", 0.8706, 0.9412, 0.3641], ["O", 0.1946, 0.9411, 0.4563], ["O", 0.2953, 0.4312, 0.9093], ["O", 0.5542, 0.6666, 0.4919], ["O", 0.8614, 0.1794, 0.4682], ["O", 0.6978, 0.0296, 0.5413], ["O", 0.3424, 0.0116, 0.6691], ["Ga", 0.7916, 0.3688, 0.8876], ["Ga", 0.4352, 0.7105, 0.3724], ["Ga", 0.6258, 0.5577, 0.8336], ["Ga", 0.4263, 0.3642, 0.872], ["O", 0.0357, 0.054, 0.9993], ["Ga", 0.0943, 0.4501, 0.4365], ["O", 0.5834, 0.0427, 0.7809], ["O", 0.9516, 0.7128, 0.7122], ["Nb", 0.494, 0.7326, 0.6318], ["O", 0.1794, 0.8335, 0.6715], ["O", 0.8803, 0.5585, 0.1052], ["O", 0.7958, 0.642, 0.5799], ["Nb", 0.828, 0.6708, 0.029], ["Ga", 0.2431, 0.1687, 0.8818], ["O", 0.2153, 0.4386, 0.5377], ["O", 0.7813, 0.8742, 0.721], ["Ga", 0.3379, 0.1193, 0.1588], ["O", 0.9912, 0.6711, 0.9392], ["O", 0.5303, 0.2103, 0.6303]]}, "structure_after_r2scan": {"lattice_angstrom": [[11.583, -0.063, -0.137], [-0.063, 11.597, -0.021], [-0.137, -0.021, 12.13]], "sites_fractional": [["O", 0.3598, 0.6136, 0.6626], ["O", 0.0948, 0.5222, 0.2916], ["O", 0.371, 0.7778, 0.5035], ["O", 0.1006, 0.2217, 0.8556], ["O", 0.1275, 0.312, 0.3538], ["O", 0.5709, 0.4172, 0.1946], ["O", 0.5412, 0.881, 0.6151], ["Nb", 0.9733, 0.1103, 0.5644], ["O", 0.3866, 0.2173, 0.8216], ["O", 0.6484, 0.8914, 0.0601], ["O", 0.8178, 0.0523, 0.8844], ["O", 0.7502, 0.2694, 0.1652], ["O", 0.4195, 0.8057, 0.7818], ["O", 0.9631, 0.4587, 0.5014], ["Ga", 0.2206, 0.8052, 0.5263], ["O", 0.5381, 0.4346, 0.7792], ["Ga", 0.4007, 0.7211, 0.9122], ["Ga", 0.2468, 0.0639, 0.55], ["O", 0.1251, 0.1474, 0.604], ["Nb", 0.0126, 0.9234, 0.3737], ["O", 0.1037, 0.4228, 0.0436], ["Ga", 0.0393, 0.3493, 0.9265], ["Nb", 0.5919, 0.2698, 0.1259], ["Ga", 0.4535, 0.1109, 0.722], ["Ga", 0.353, 0.8224, 0.1775], ["O", 0.3395, 0.177, 0.4901], ["Ga", 0.8792, 0.208, 0.1071], ["O", 0.0119, 0.2527, 0.1825], ["O", 0.2434, 0.7512, 0.8914], ["Ga", 0.9662, 0.9365, 0.0981], ["Ga", 0.2666, 0.4839, 0.0529], ["Ga", 0.1292, 0.7214, 0.9905], ["O", 0.0462, 0.775, 0.3175], ["O", 0.9335, 0.4395, 0.8418], ["Nb", 0.7273, 0.0992, 0.4097], ["O", 0.7026, 0.4779, 0.9595], ["Ga", 0.1419, 0.6695, 0.2492], ["O", 0.2512, 0.0054, 0.8795], ["O", 0.4968, 0.8028, 0.2589], ["O", 0.3095, 0.9656, 0.1333], ["Ga", 0.4147, 0.4478, 0.2434], ["O", 0.1492, 0.6623, 0.5219], ["Ga", 0.7825, 0.7185, 0.713], ["O", 0.1089, 0.8586, 0.0609], ["O", 0.7768, 0.6445, 0.8525], ["Ga", 0.5625, 0.52, 0.0586], ["O", 0.7045, 0.4826, 0.4132], ["O", 0.6358, 0.1337, 0.0238], ["O", 0.0221, 0.954, 0.7987], ["Ga", 0.6967, 0.018, 0.1263], ["Ga", 0.2766, 0.2613, 0.3741], ["O", 0.8523, 0.0519, 0.1188], ["Ga", 0.2801, 0.8885, 0.7791], ["Ga", 0.6684, 0.958, 0.67], ["O", 0.617, 0.2095, 0.4191], ["O", 0.2422, 0.1455, 0.2728], ["O", 0.6735, 0.0436, 0.272], ["O", 0.5215, 0.3429, 0.0008], ["Ga", 0.6778, 0.1248, 0.8797], ["O", 0.5045, 0.602, 0.9228], ["O", 0.1244, 0.5391, 0.748], ["Ga", 0.6116, 0.3393, 0.6806], ["Ga", 0.4863, 0.2625, 0.4865], ["O", 0.6116, 0.6665, 0.7137], ["O", 0.046, 0.0929, 0.4096], ["O", 0.481, 0.1767, 0.1889], ["O", 0.1877, 0.631, 0.1034], ["Ga", 0.5761, 0.7771, 0.1258], ["Ga", 0.556, 0.5178, 0.4535], ["O", 0.6977, 0.2677, 0.8159], ["O", 0.2835, 0.7394, 0.2876], ["O", 0.8785, 0.8012, 0.0845], ["O", 0.2701, 0.3909, 0.1845], ["O", 0.0469, 0.9922, 0.2279], ["Nb", 0.9668, 0.088, 0.8537], ["O", 0.9208, 0.1493, 0.7048], ["Ga", 0.9877, 0.5884, 0.8064], ["O", 0.4126, 0.3347, 0.3585], ["Ga", 0.1917, 0.9906, 0.0215], ["O", 0.9797, 0.9434, 0.5614], ["O", 0.4432, 0.559, 0.3505], ["Nb", 0.2135, 0.5614, 0.6257], ["O", 0.429, 0.7776, 0.0523], ["O", 0.5247, 0.4052, 0.5521], ["O", 0.8987, 0.2654, 0.9645], ["Nb", 0.8084, 0.4895, 0.5298], ["O", 0.2498, 0.1556, 0.0374], ["Ga", 0.0112, 0.8505, 0.6858], ["O", 0.7536, 0.4017, 0.6457], ["O", 0.4122, 0.5393, 0.1117], ["Ga", 0.1079, 0.3886, 0.1965], ["O", 0.6621, 0.6488, 0.0951], ["Ga", 0.0819, 0.1468, 0.274], ["O", 0.8616, 0.9472, 0.3707], ["O", 0.189, 0.9407, 0.4611], ["O", 0.295, 0.4203, 0.9166], ["O", 0.5515, 0.6711, 0.4968], ["O", 0.8612, 0.1856, 0.468], ["O", 0.7038, 0.0216, 0.5373], ["O", 0.3352, 0.0154, 0.6731], ["Ga", 0.794, 0.3704, 0.8915], ["Ga", 0.432, 0.7168, 0.3739], ["Ga", 0.6273, 0.5646, 0.8364], ["Ga", 0.4331, 0.3695, 0.8738], ["O", 0.0356, 0.0528, 0.9997], ["Ga", 0.0937, 0.447, 0.4276], ["O", 0.5879, 0.0406, 0.7799], ["O", 0.9514, 0.7086, 0.7119], ["Nb", 0.4883, 0.7355, 0.6325], ["O", 0.1748, 0.8324, 0.6729], ["O", 0.89, 0.5546, 0.1059], ["O", 0.7914, 0.6345, 0.5811], ["Nb", 0.8284, 0.6599, 0.026], ["Ga", 0.2512, 0.1726, 0.8867], ["O", 0.2142, 0.4348, 0.5314], ["O", 0.7883, 0.8731, 0.712], ["Ga", 0.3387, 0.1211, 0.1593], ["O", 0.9917, 0.6661, 0.9369], ["O", 0.5321, 0.2069, 0.6316]]}, "run_times": ["r²SCAN and HSE06 on the channel's crystal in our DFT code (4 atoms): 11 s on 16 vCPUs (Intel Xeon).", "melt, quench and vibrations of the glass with PET-MAD, 6 runs (119 atoms): 2,538 to 2,994 s each on 4 vCPUs (AMD EPYC).", "r²SCAN relaxation of the glass in our DFT code, 6 runs (119 atoms): 226 to 784 s each on 16 vCPUs (AMD EPYC).", "levels of the glass in our DFT code, once with HSE06 and twice with dielectric-dependent PBE0, 6 runs (119 atoms): 378 to 863 s each on 16 vCPUs (AMD EPYC, Intel Xeon).", "melt and quench of the insulator on the channel with PET-MAD, 10 runs (301 atoms): 961 to 3,075 s each on 16 vCPUs (AMD EPYC, Intel Xeon).", "r²SCAN relaxation of the stack in our DFT code, 10 runs (391 atoms): 433 to 1,343 s each on 16 vCPUs (AMD EPYC, Intel Xeon)."]}